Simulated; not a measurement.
{"material": "SrAg5", "space_group": "P6/mmm (191)", "method": "Plane-wave PAW DFT in our DFT code, on a perfect, fully ordered crystal, which may really be disordered, or stable only at another pressure or temperature. The main method, r²SCAN, relaxed it at 0 K within its space group, and searched its primitive cell for a lower electronic or magnetic state. Its Fermi surface is in r²SCAN, PBEsol, LAK (the meta-GGA of Lebeda, Aschebrock and Kümmel), HSE06 and r²SCAN with spin–orbit coupling, all from that structure and any moments, with no further search. Spin–orbit coupling is left out unless it's named. The interpolated bands were cut into sheets at a row of energies, for a thermal mean at 295 K, and Chambers's formula was summed over the electrons' semiclassical orbits on them, without magnetic breakdown. Except in any section on phonons, the scattering isn't calculated. Every state is assumed to have either the same mean free path λ or the same relaxation time, whose size then cancels from the weak-field Hall coefficient. In r²SCAN, PBEsol, LAK, HSE06 and r²SCAN with spin–orbit coupling the sheets are the program's coarser ones, since the run with the usual ones failed. The Hall tensors for assumed scattering in r²SCAN, PBEsol, LAK, HSE06 and r²SCAN with spin–orbit coupling, at 295 K, and any bands' parts of them, come instead from further runs, in which our own code summed the weak-field limit of Chambers's formula over the sheets' triangles, with no orbits. Those sheets were cut at the usual accuracy, though in r²SCAN, PBEsol, LAK, HSE06 and r²SCAN with spin–orbit coupling without the program's optional refinement.", "definitions": "The Hall tensor R is that of E = (R B) × J, and is negative for electrons. Its mean is a third of its trace. The Hall density is 1/|eR|, from that mean, and counts the carriers only for a single round pocket. ρλ is the resistivity times an equal path, and its mean is that of the mean conductivity. The Hall mobility is the size of the mean R over the mean resistivity, so in an anisotropic metal it mixes directions. It's left out where the anisotropy is extreme, or puts it above the mobility for every choice of axes. The ballistic conductance is per area of the named plane. x lies along a, y in the plane of a and b, and z at right angles to both.", "tests": "Our tests, as shares of a Hall tensor's largest component (or of 0.5e-10 m³/C, if that is more), for assumed scattering: in the main method, finer meshes and sheets moved about 4,000 metals' tensors at 0 K by a median 0.3%, about one in 100 by over 10%, and the worst by 56%. Our own sum over the triangles stands in for the orbits where the usual sheets failed, where ρλ differs over tenfold between directions, or where the tensors at 0 and 295 K lie very far apart. In PBEsol, VASP with BoltzTraP2 repeated 131 cells of up to 8 atoms within a median 2.5% for equal paths and 5% for equal times, though a tenth were over about 20% off, and the worst 73%. The finer settings moved the mean transverse magnetoresistance at 100 T nm by a median 0.3% of itself and up to 20%, where it's over 0.001%. HSE06's k-mesh is twice as coarse as the others', and neither it nor the phonons' meshes were tested.", "lab_check": "Our Hall coefficients missed their lab check, which was fixed beforehand for equal paths. In 15 nonmagnetic compounds at room temperature, two of them silicides and none an aluminide, the main method's differed from the measured ones by a median 59%, with one sign wrong, and 5 of 14 elements' signs were wrong too. For equal times the compounds' differed by 57%, with no sign wrong. With the phonons' own scattering they differed by 39%, with no sign wrong, in the 14 that gave a value. Most of the measurements are of films or were read off figures, and three doubtful ones were left out. Other studies of three of our worst misses, which we looked for only afterwards, differ from those used by up to tenfold and lie nearer to ours, so these figures may overstate our errors up to twofold.", "series": ["The Ag–Sr system: Hall coefficients", "Crystals in P6/mmm with 1 Sr and 2+3 X in the primitive cell: Hall coefficients"], "with_the_phonons'_scattering": "Its phonons weren't calculated, so its stability is unchecked too.", "Hall_coefficient_at_295_K_for_assumed_scattering_1e-10_m3_C": {"r²SCAN": {"equal_mean_free_paths": {"field along a": -1.29, "field along c": -2.88, "mean": -1.82}, "equal_relaxation_times": {"field along a": -0.569, "field along c": -2.44, "mean": -1.19}}, "PBEsol": {"equal_mean_free_paths": {"field along a": -1.02, "field along c": -2.81, "mean": -1.62}, "equal_relaxation_times": {"field along a": 0.025, "field along c": -2.27, "mean": -0.741}}, "LAK": {"equal_mean_free_paths": {"field along a": -1.1, "field along c": -2.62, "mean": -1.6}, "equal_relaxation_times": {"field along a": -0.511, "field along c": -1.92, "mean": -0.982}}, "HSE06": {"equal_mean_free_paths": {"field along a": -1.26, "field along c": -2.86, "mean": -1.79}, "equal_relaxation_times": {"field along a": -0.582, "field along c": -2.62, "mean": -1.26}}, "r²SCAN with spin–orbit coupling": {"equal_mean_free_paths": {"field along a": -1.58, "field along c": -3.15, "mean": -2.11}, "equal_relaxation_times": {"field along a": -0.858, "field along c": -2.69, "mean": -1.47}}}, "its_mean_for_equal_paths": {"sign": "All 5 methods with a value have it negative, though they share that assumption.", "range_across_methods_1e-10_m3_C": 0.51, "as_percent_of_their_mean_size": 29.0}, "from_that_mean": {"r²SCAN": {"sign": "as of electrons", "Hall_density_1e22_per_cm3": 3.43, "Hall_density_per_atom": 0.741, "Hall_mobility_for_each_nm_of_path_cm2_V_s": 1.54}, "PBEsol": {"sign": "as of electrons", "Hall_density_1e22_per_cm3": 3.86, "Hall_density_per_atom": 0.835, "Hall_mobility_for_each_nm_of_path_cm2_V_s": 1.36}, "LAK": {"sign": "as of electrons", "Hall_density_1e22_per_cm3": 3.89, "Hall_density_per_atom": 0.841, "Hall_mobility_for_each_nm_of_path_cm2_V_s": 1.4}, "HSE06": {"sign": "as of electrons", "Hall_density_1e22_per_cm3": 3.48, "Hall_density_per_atom": 0.752, "Hall_mobility_for_each_nm_of_path_cm2_V_s": 1.52}, "r²SCAN with spin–orbit coupling": {"sign": "as of electrons", "Hall_density_1e22_per_cm3": 2.96, "Hall_density_per_atom": 0.641, "Hall_mobility_for_each_nm_of_path_cm2_V_s": 1.76}}, "by_band_in_r²SCAN_for_equal_paths": {"about": "The bands near the Fermi level, upwards in energy, but for those with next to no part. Two that a screw axis sticks together on a face of the zone count as one.", "bands": [{"percent_of_the_conductivity": 12.1, "part_of_the_mean_Hall_coefficient_1e-10_m3_C": 1.94}, {"percent_of_the_conductivity": 65.6, "part_of_the_mean_Hall_coefficient_1e-10_m3_C": -2.01}, {"percent_of_the_conductivity": 22.2, "part_of_the_mean_Hall_coefficient_1e-10_m3_C": -1.67}, {"percent_of_the_conductivity": 0.2, "part_of_the_mean_Hall_coefficient_1e-10_m3_C": -0.09}]}, "magnetoresistance": {"about": "The rise of the resistivity in a field, in % and to no finer than 0.001, for equal paths. It depends only on the field times the path. A mean is over fields and currents along x, y and z. These values have no lab check.", "transverse_mean": {"r²SCAN": {"100 T nm": 3.9, "1000 T nm": 66.0}, "PBEsol": {"100 T nm": 4.0, "1000 T nm": 67.0}, "LAK": {"100 T nm": 4.4, "1000 T nm": 67.0}, "HSE06": {"100 T nm": 4.0, "1000 T nm": 66.0}, "r²SCAN with spin–orbit coupling": {"100 T nm": 3.7, "1000 T nm": 65.0}}, "longitudinal_mean": {"r²SCAN": {"100 T nm": 2.0, "1000 T nm": 27.0}, "PBEsol": {"100 T nm": 2.0, "1000 T nm": 27.0}, "LAK": {"100 T nm": 2.3, "1000 T nm": 27.0}, "HSE06": {"100 T nm": 2.0, "1000 T nm": 26.0}, "r²SCAN with spin–orbit coupling": {"100 T nm": 1.9, "1000 T nm": 26.0}}, "in_r²SCAN_at_100_T_nm": {"field along x": {"current along x": 2.2, "current along y": 4.6, "current along z": 3.9}, "field along y": {"current along x": 4.5, "current along y": 2.6, "current along z": 4.0}, "field along z": {"current along x": 3.3, "current along y": 3.3, "current along z": 1.3}}}, "Fermi_surface": {"r²SCAN": {"rho_lambda_1e-16_ohm_m2": {"along a": 15.3, "along c": 8.19, "mean": 11.8}, "mean_speed_1e5_m_s": 10.2, "ballistic_conductance_1e15_S_m2": {"(0001)": 0.768, "(10-10)": 0.526, "(11-20)": 0.539, "(10-11)": 0.704}}, "PBEsol": {"rho_lambda_1e-16_ohm_m2": {"along a": 14.8, "along c": 8.48, "mean": 11.9}, "mean_speed_1e5_m_s": 9.69, "ballistic_conductance_1e15_S_m2": {"(0001)": 0.743, "(10-10)": 0.533, "(11-20)": 0.548, "(10-11)": 0.697}}, "LAK": {"rho_lambda_1e-16_ohm_m2": {"along a": 14.6, "along c": 8.02, "mean": 11.5}, "mean_speed_1e5_m_s": 10.2, "ballistic_conductance_1e15_S_m2": {"(0001)": 0.788, "(10-10)": 0.547, "(11-20)": 0.561, "(10-11)": 0.724}}, "HSE06": {"rho_lambda_1e-16_ohm_m2": {"along a": 14.9, "along c": 8.35, "mean": 11.8}, "mean_speed_1e5_m_s": 11.5, "ballistic_conductance_1e15_S_m2": {"(0001)": 0.759, "(10-10)": 0.534, "(11-20)": 0.546, "(10-11)": 0.701}}, "r²SCAN with spin–orbit coupling": {"rho_lambda_1e-16_ohm_m2": {"along a": 15.4, "along c": 8.29, "mean": 12.0}, "mean_speed_1e5_m_s": 10.1, "ballistic_conductance_1e15_S_m2": {"(0001)": 0.758, "(10-10)": 0.521, "(11-20)": 0.535, "(10-11)": 0.696}}}, "at_0_K": {"Hall_coefficient_1e-10_m3_C": {"r²SCAN": {"equal_mean_free_paths": {"field along a": -1.34, "field along c": -2.9, "mean": -1.86}, "equal_relaxation_times": {"field along a": -0.65, "field along c": -2.54, "mean": -1.28}}}, "largest_change_of_a_component_with_finer_meshes_and_sheets_in_r²SCAN": {"equal_mean_free_paths": {"1e-10_m3_C": 0.005, "percent_of_the_largest_component": 0.2}, "equal_relaxation_times": {"1e-10_m3_C": 0.004, "percent_of_the_largest_component": 0.2}}}, "copper_calculated_likewise": {"Hall_coefficient_at_295_K_1e-10_m3_C": {"with_the_phonons'_scattering": {"r²SCAN": -0.399, "PBEsol": -0.389, "RPBE": -0.477}, "equal_mean_free_paths": {"r²SCAN": -0.357, "PBEsol": -0.358, "LAK": -0.35, "HSE06": -0.375}, "equal_relaxation_times": {"r²SCAN": -0.452, "PBEsol": -0.453, "LAK": -0.444, "HSE06": -0.472}}, "transverse_magnetoresistance_at_100_T_nm_percent": {"r²SCAN": 0.027, "PBEsol": 0.027, "LAK": 0.027, "HSE06": 0.028}}, "structure_in_r²SCAN": {"conventional_cell": {"lengths_A": [5.7015, 5.7015, 4.6088], "angles_deg": [90.0, 90.0, 120.0]}, "primitive_vectors_A": [[5.7015, 0.0, 0.0], [-2.8507, 4.9376, 0.0], [0.0, 0.0, 4.6088]], "fractional_sites": [["Sr", 0.0, 0.0, 0.0], ["Ag", 0.3333, 0.6667, 0.0], ["Ag", 0.6667, 0.3333, 0.0], ["Ag", 0.5, 0.0, 0.5], ["Ag", 0.0, 0.5, 0.5], ["Ag", 0.5, 0.5, 0.5]]}, "run_times": ["r²SCAN relaxation of the crystal, with a search for lower electronic states, in our DFT code (6 atoms): 112 s on 32 vCPUs (Intel Xeon).", "r²SCAN Fermi sheets at 295 K, with their orbits in a magnetic field, in our DFT code, in which at least one calculation stopped for want of memory: 62 s on 16 vCPUs (Intel Xeon).", "r²SCAN Fermi sheets at 295 K, with their orbits in a magnetic field, in our DFT code (6 atoms): 139 s on 16 vCPUs (Intel Xeon).", "r²SCAN Fermi sheets at 0 K, with their orbits in a magnetic field, in our DFT code, 2 runs (6 atoms): 51 to 124 s each on 16 vCPUs (Intel Xeon).", "PBEsol Fermi sheets at 295 K, with their orbits in a magnetic field, in our DFT code, in which at least one calculation stopped for want of memory: 34 s on 16 vCPUs (Intel Xeon).", "PBEsol Fermi sheets at 295 K, with their orbits in a magnetic field, in our DFT code (6 atoms): 169 s on 16 vCPUs (Intel Xeon).", "LAK Fermi sheets at 295 K, with their orbits in a magnetic field, in our DFT code, in which at least one calculation stopped for want of memory: 39 s on 16 vCPUs (Intel Xeon).", "LAK Fermi sheets at 295 K, with their orbits in a magnetic field, in our DFT code (6 atoms): 196 s on 16 vCPUs (Intel Xeon).", "HSE06 Fermi sheets at 295 K, with their orbits in a magnetic field, in our DFT code, in which at least one calculation stopped for want of memory: 115 s on 16 vCPUs (Intel Xeon).", "HSE06 Fermi sheets at 295 K, with their orbits in a magnetic field, in our DFT code (6 atoms): 107 s on 16 vCPUs (Intel Xeon).", "r²SCAN with spin–orbit coupling Fermi sheets at 295 K, with their orbits in a magnetic field, in our DFT code, in which at least one calculation stopped for want of memory: 95 s on 16 vCPUs (Intel Xeon).", "r²SCAN with spin–orbit coupling Fermi sheets at 295 K, with their orbits in a magnetic field, in our DFT code (6 atoms): 136 s on 16 vCPUs (Intel Xeon).", "r²SCAN Fermi sheets at 295 K, for the sum over their triangles, in our DFT code (6 atoms): 31 s on 16 vCPUs (AMD EPYC).", "PBEsol Fermi sheets at 295 K, for the sum over their triangles, in our DFT code (6 atoms): 62 s on 16 vCPUs (AMD EPYC).", "LAK Fermi sheets at 295 K, for the sum over their triangles, in our DFT code (6 atoms): 71 s on 16 vCPUs (AMD EPYC).", "HSE06 Fermi sheets at 295 K, for the sum over their triangles, in our DFT code (6 atoms): 51 s on 16 vCPUs (AMD EPYC).", "r²SCAN with spin–orbit coupling Fermi sheets at 295 K, for the sum over their triangles, in our DFT code, in which at least one calculation stopped for want of memory: 50 s on 16 vCPUs (AMD EPYC).", "r²SCAN with spin–orbit coupling Fermi sheets at 295 K, for the sum over their triangles, in our DFT code (6 atoms): 93 s on 32 vCPUs (Intel Xeon)."]}